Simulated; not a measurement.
{"series": "On surfaces of Al₂O₃ that end in a halide, Si(CH₃)₄ hands one CH₃ to a metal atom, and leaves with one of the surface's halogen atoms", "what_changes": "the face or the site", "about": "These values are gathered from the members' own records, and the series may have further members that aren't given here. A pair of members is compared in the methods that have both. The methods disagree on it if two put it in opposite orders, each by more than any stated margin, and it's otherwise too close to tell if one is within that margin. Signs are counted likewise. A percentage is null where the mean size is within the margin. Agreement between methods doesn't show that they're right.", "quantities": [{"quantity": "the barrier from the lowest earlier minimum on the surface to the saddle, in eV", "methods_and_checks": ["A model of a step in thermal atomic layer etching. Materials and reagents are varied systematically, so this pair needn't be a known or workable etch. A star marks what is bound to the surface. Each gas is the one written molecule, though some would condense or form dimers, as those of Al and Ga do strongly. Plane-wave PAW DFT on slabs in the DFT code, with no zero-point terms. A learned potential proposed the structures, r²SCAN+rVV10 converged them, and any other method is a single point on those. This sort missed our check against the temperatures at which chlorosilanes begin to exchange Cl for F on fluoride powders, which tests only an order. Over 14 cases, the path's highest point over the free reagent in r²SCAN+rVV10 put 16 of 22 like pairs (73%) in the measured order, where the mark was 75% and chance gives 50%. No other reagent or sort of surface was tested. Si(CH₃)₄, which doesn't react, lay above SiCl₄ on 5 of the 5 fluorides that have both values, where the mark was 5 of 6. No single step's measured barrier was found. RPBE has no dispersion term, so can put a state that dispersion binds, as it does a large adsorbed molecule, far too high. The methods' agreement is therefore also counted without it. A search with twice the effort and another seed led DFT to a highest saddle or a product over 0.1 eV lower in 8 of 28 repeated cases (by up to 1.19 eV), and to another sort of outcome in 3. On bare oxides alone, it found a lower one in 4 of 7. "], "members": [{"member": "amorphous Al₂O₃ with 7.2 F per nm²", "note": "F* + Si(CH₃)₄ → CH₃* + SiF(CH₃)₃. Si goes to a bridging F that isn't bonded to that Al atom. No path was converged up to one of its minima, so a higher saddle may lie there. It's on the prepared surface, which can rebuild to a lower form. Its own record lists a doubt.", "r²SCAN+rVV10": 1.44, "HSE06-D3(BJ)": 1.44, "rev-vdW-DF2": 1.31, "RPBE": 1.32, "ωB97M-V": 1.44}, {"member": "fluorinated α-Al₂O₃(0001), with 10.2 F per nm²", "note": "F* + Si(CH₃)₄ → CH₃* + SiF(CH₃)₃. Si goes to a terminal F of the same Al atom. No path was converged up to one of its minima, so a higher saddle may lie there. It's on the prepared surface, which can rebuild to a lower form. Its own record lists a doubt.", "r²SCAN+rVV10": 1.03, "HSE06-D3(BJ)": 1.04, "rev-vdW-DF2": 1.0, "RPBE": 1.35, "ωB97M-V": 1.0}, {"member": "fluorinated α-Al₂O₃(0001), with 15.3 F per nm²", "note": "F* + Si(CH₃)₄ → CH₃* + SiF(CH₃)₃. Si goes to a bridging F of the same Al atom. The path also pulls the metal atom from its site. Its path ends far above the lowest product."}], "agreement": {"margin": 0.03, "all methods but RPBE": {"on_each_member's_sign": {"agree": 2, "disagree": 0}, "on_each_pair's_order": {"agree": 1, "disagree": 0}}, "all methods": {"on_each_member's_sign": {"agree": 2, "disagree": 0}, "on_each_pair's_order": {"agree": 0, "disagree": 0, "too_close_to_tell": 1}}, "HSE06-D3(BJ) against r²SCAN+rVV10": {"on_each_member's_sign": {"agree": 2, "disagree": 0}, "on_each_pair's_order": {"agree": 1, "disagree": 0}, "mean_difference": 0.005, "mean_absolute_difference_as_percent_of_the_mean_size": 0.4, "mean_absolute_difference_in_changes_between_members_as_percent_of_their_mean_size": 2.4}, "rev-vdW-DF2 against r²SCAN+rVV10": {"on_each_member's_sign": {"agree": 2, "disagree": 0}, "on_each_pair's_order": {"agree": 1, "disagree": 0}, "mean_difference": -0.08, "mean_absolute_difference_as_percent_of_the_mean_size": 6.5, "mean_absolute_difference_in_changes_between_members_as_percent_of_their_mean_size": 24.4}, "ωB97M-V against r²SCAN+rVV10": {"on_each_member's_sign": {"agree": 2, "disagree": 0}, "on_each_pair's_order": {"agree": 1, "disagree": 0}, "mean_difference": -0.015, "mean_absolute_difference_as_percent_of_the_mean_size": 1.2, "mean_absolute_difference_in_changes_between_members_as_percent_of_their_mean_size": 7.3}, "RPBE against r²SCAN+rVV10": {"on_each_member's_sign": {"agree": 2, "disagree": 0}, "on_each_pair's_order": {"agree": 0, "disagree": 0, "too_close_to_tell": 1}, "mean_difference": 0.1, "mean_absolute_difference_as_percent_of_the_mean_size": 17.8, "mean_absolute_difference_in_changes_between_members_as_percent_of_their_mean_size": 107.3}}}, {"quantity": "the largest rise on the whole way from the reactants to the products, any desorption included, in eV", "methods_and_checks": ["A model of a step in thermal atomic layer etching. Materials and reagents are varied systematically, so this pair needn't be a known or workable etch. A star marks what is bound to the surface. Each gas is the one written molecule, though some would condense or form dimers, as those of Al and Ga do strongly. Plane-wave PAW DFT on slabs in the DFT code, with no zero-point terms. A learned potential proposed the structures, r²SCAN+rVV10 converged them, and any other method is a single point on those. This sort missed our check against the temperatures at which chlorosilanes begin to exchange Cl for F on fluoride powders, which tests only an order. Over 14 cases, the path's highest point over the free reagent in r²SCAN+rVV10 put 16 of 22 like pairs (73%) in the measured order, where the mark was 75% and chance gives 50%. No other reagent or sort of surface was tested. Si(CH₃)₄, which doesn't react, lay above SiCl₄ on 5 of the 5 fluorides that have both values, where the mark was 5 of 6. No single step's measured barrier was found. RPBE has no dispersion term, so can put a state that dispersion binds, as it does a large adsorbed molecule, far too high. The methods' agreement is therefore also counted without it. A search with twice the effort and another seed led DFT to a highest saddle or a product over 0.1 eV lower in 8 of 28 repeated cases (by up to 1.19 eV), and to another sort of outcome in 3. On bare oxides alone, it found a lower one in 4 of 7. "], "members": [{"member": "amorphous Al₂O₃ with 7.2 F per nm²", "note": "F* + Si(CH₃)₄ → CH₃* + SiF(CH₃)₃. Si goes to a bridging F that isn't bonded to that Al atom. No path was converged up to one of its minima, so a higher saddle may lie there. It's on the prepared surface, which can rebuild to a lower form. Its own record lists a doubt.", "r²SCAN+rVV10": 1.44, "HSE06-D3(BJ)": 1.44, "rev-vdW-DF2": 1.31, "RPBE": 1.77, "ωB97M-V": 1.44}, {"member": "fluorinated α-Al₂O₃(0001), with 10.2 F per nm²", "note": "F* + Si(CH₃)₄ → CH₃* + SiF(CH₃)₃. Si goes to a terminal F of the same Al atom. No path was converged up to one of its minima, so a higher saddle may lie there. It's on the prepared surface, which can rebuild to a lower form. Its own record lists a doubt.", "r²SCAN+rVV10": 1.03, "HSE06-D3(BJ)": 1.04, "rev-vdW-DF2": 1.0, "RPBE": 1.75, "ωB97M-V": 1.0}, {"member": "fluorinated α-Al₂O₃(0001), with 15.3 F per nm²", "note": "F* + Si(CH₃)₄ → CH₃* + SiF(CH₃)₃. Si goes to a bridging F of the same Al atom. The path also pulls the metal atom from its site. Its path ends far above the lowest product."}], "agreement": {"margin": 0.03, "all methods but RPBE": {"on_each_member's_sign": {"agree": 2, "disagree": 0}, "on_each_pair's_order": {"agree": 1, "disagree": 0}}, "all methods": {"on_each_member's_sign": {"agree": 2, "disagree": 0}, "on_each_pair's_order": {"agree": 0, "disagree": 0, "too_close_to_tell": 1}}, "HSE06-D3(BJ) against r²SCAN+rVV10": {"on_each_member's_sign": {"agree": 2, "disagree": 0}, "on_each_pair's_order": {"agree": 1, "disagree": 0}, "mean_difference": 0.005, "mean_absolute_difference_as_percent_of_the_mean_size": 0.4, "mean_absolute_difference_in_changes_between_members_as_percent_of_their_mean_size": 2.4}, "rev-vdW-DF2 against r²SCAN+rVV10": {"on_each_member's_sign": {"agree": 2, "disagree": 0}, "on_each_pair's_order": {"agree": 1, "disagree": 0}, "mean_difference": -0.08, "mean_absolute_difference_as_percent_of_the_mean_size": 6.5, "mean_absolute_difference_in_changes_between_members_as_percent_of_their_mean_size": 24.4}, "ωB97M-V against r²SCAN+rVV10": {"on_each_member's_sign": {"agree": 2, "disagree": 0}, "on_each_pair's_order": {"agree": 1, "disagree": 0}, "mean_difference": -0.015, "mean_absolute_difference_as_percent_of_the_mean_size": 1.2, "mean_absolute_difference_in_changes_between_members_as_percent_of_their_mean_size": 7.3}, "RPBE against r²SCAN+rVV10": {"on_each_member's_sign": {"agree": 2, "disagree": 0}, "on_each_pair's_order": {"agree": 0, "disagree": 0, "too_close_to_tell": 1}, "mean_difference": 0.525, "mean_absolute_difference_as_percent_of_the_mean_size": 42.5, "mean_absolute_difference_in_changes_between_members_as_percent_of_their_mean_size": 95.1}}}, {"quantity": "the saddle's energy from the gas, in eV", "methods_and_checks": ["A model of a step in thermal atomic layer etching. Materials and reagents are varied systematically, so this pair needn't be a known or workable etch. A star marks what is bound to the surface. Each gas is the one written molecule, though some would condense or form dimers, as those of Al and Ga do strongly. Plane-wave PAW DFT on slabs in the DFT code, with no zero-point terms. A learned potential proposed the structures, r²SCAN+rVV10 converged them, and any other method is a single point on those. This sort missed our check against the temperatures at which chlorosilanes begin to exchange Cl for F on fluoride powders, which tests only an order. Over 14 cases, the path's highest point over the free reagent in r²SCAN+rVV10 put 16 of 22 like pairs (73%) in the measured order, where the mark was 75% and chance gives 50%. No other reagent or sort of surface was tested. Si(CH₃)₄, which doesn't react, lay above SiCl₄ on 5 of the 5 fluorides that have both values, where the mark was 5 of 6. No single step's measured barrier was found. RPBE has no dispersion term, so can put a state that dispersion binds, as it does a large adsorbed molecule, far too high. The methods' agreement is therefore also counted without it. A search with twice the effort and another seed led DFT to a highest saddle or a product over 0.1 eV lower in 8 of 28 repeated cases (by up to 1.19 eV), and to another sort of outcome in 3. On bare oxides alone, it found a lower one in 4 of 7. "], "members": [{"member": "amorphous Al₂O₃ with 7.2 F per nm²", "note": "F* + Si(CH₃)₄ → CH₃* + SiF(CH₃)₃. Si goes to a bridging F that isn't bonded to that Al atom. No path was converged up to one of its minima, so a higher saddle may lie there. It's on the prepared surface, which can rebuild to a lower form. Its own record lists a doubt.", "r²SCAN+rVV10": 0.92, "HSE06-D3(BJ)": 0.88, "rev-vdW-DF2": 0.9, "RPBE": 1.77, "ωB97M-V": 0.89}, {"member": "fluorinated α-Al₂O₃(0001), with 10.2 F per nm²", "note": "F* + Si(CH₃)₄ → CH₃* + SiF(CH₃)₃. Si goes to a terminal F of the same Al atom. No path was converged up to one of its minima, so a higher saddle may lie there. It's on the prepared surface, which can rebuild to a lower form. Its own record lists a doubt.", "r²SCAN+rVV10": 0.68, "HSE06-D3(BJ)": 0.69, "rev-vdW-DF2": 0.78, "RPBE": 1.75, "ωB97M-V": 0.64}, {"member": "fluorinated α-Al₂O₃(0001), with 15.3 F per nm²", "note": "F* + Si(CH₃)₄ → CH₃* + SiF(CH₃)₃. Si goes to a bridging F of the same Al atom. The path also pulls the metal atom from its site. Its path ends far above the lowest product."}], "agreement": {"margin": 0.03, "all methods but RPBE": {"on_each_member's_sign": {"agree": 2, "disagree": 0}, "on_each_pair's_order": {"agree": 1, "disagree": 0}}, "all methods": {"on_each_member's_sign": {"agree": 2, "disagree": 0}, "on_each_pair's_order": {"agree": 0, "disagree": 0, "too_close_to_tell": 1}}, "HSE06-D3(BJ) against r²SCAN+rVV10": {"on_each_member's_sign": {"agree": 2, "disagree": 0}, "on_each_pair's_order": {"agree": 1, "disagree": 0}, "mean_difference": -0.015, "mean_absolute_difference_as_percent_of_the_mean_size": 3.1, "mean_absolute_difference_in_changes_between_members_as_percent_of_their_mean_size": 20.8}, "rev-vdW-DF2 against r²SCAN+rVV10": {"on_each_member's_sign": {"agree": 2, "disagree": 0}, "on_each_pair's_order": {"agree": 1, "disagree": 0}, "mean_difference": 0.04, "mean_absolute_difference_as_percent_of_the_mean_size": 7.5, "mean_absolute_difference_in_changes_between_members_as_percent_of_their_mean_size": 50.0}, "ωB97M-V against r²SCAN+rVV10": {"on_each_member's_sign": {"agree": 2, "disagree": 0}, "on_each_pair's_order": {"agree": 1, "disagree": 0}, "mean_difference": -0.035, "mean_absolute_difference_as_percent_of_the_mean_size": 4.4, "mean_absolute_difference_in_changes_between_members_as_percent_of_their_mean_size": 4.2}, "RPBE against r²SCAN+rVV10": {"on_each_member's_sign": {"agree": 2, "disagree": 0}, "on_each_pair's_order": {"agree": 0, "disagree": 0, "too_close_to_tell": 1}, "mean_difference": 0.96, "mean_absolute_difference_as_percent_of_the_mean_size": 120.0, "mean_absolute_difference_in_changes_between_members_as_percent_of_their_mean_size": 91.7}}}, {"quantity": "the adsorption energy, in eV", "methods_and_checks": ["A model of a step in thermal atomic layer etching. Materials and reagents are varied systematically, so this pair needn't be a known or workable etch. A star marks what is bound to the surface. Each gas is the one written molecule, though some would condense or form dimers, as those of Al and Ga do strongly. Plane-wave PAW DFT on slabs in the DFT code, with no zero-point terms. A learned potential proposed the structures, r²SCAN+rVV10 converged them, and any other method is a single point on those. This sort missed our check against the temperatures at which chlorosilanes begin to exchange Cl for F on fluoride powders, which tests only an order. Over 14 cases, the path's highest point over the free reagent in r²SCAN+rVV10 put 16 of 22 like pairs (73%) in the measured order, where the mark was 75% and chance gives 50%. No other reagent or sort of surface was tested. Si(CH₃)₄, which doesn't react, lay above SiCl₄ on 5 of the 5 fluorides that have both values, where the mark was 5 of 6. No single step's measured barrier was found. RPBE has no dispersion term, so can put a state that dispersion binds, as it does a large adsorbed molecule, far too high. The methods' agreement is therefore also counted without it. A search with twice the effort and another seed led DFT to a highest saddle or a product over 0.1 eV lower in 8 of 28 repeated cases (by up to 1.19 eV), and to another sort of outcome in 3. On bare oxides alone, it found a lower one in 4 of 7. "], "members": [{"member": "amorphous Al₂O₃ with 7.2 F per nm²", "note": "F* + Si(CH₃)₄ → CH₃* + SiF(CH₃)₃. It's on the prepared surface, which can rebuild to a lower form. Its own record lists a doubt.", "r²SCAN+rVV10": -0.52, "HSE06-D3(BJ)": -0.56, "rev-vdW-DF2": -0.4, "RPBE": 0.45, "ωB97M-V": -0.55}, {"member": "fluorinated α-Al₂O₃(0001), with 10.2 F per nm²", "note": "F* + Si(CH₃)₄ → CH₃* + SiF(CH₃)₃. It's on the prepared surface, which can rebuild to a lower form. Its own record lists a doubt.", "r²SCAN+rVV10": -0.35, "HSE06-D3(BJ)": -0.35, "rev-vdW-DF2": -0.22, "RPBE": 0.4, "ωB97M-V": -0.36}, {"member": "fluorinated α-Al₂O₃(0001), with 15.3 F per nm²", "note": "F* + Si(CH₃)₄ → CH₃* + SiF(CH₃)₃. Its own record lists a doubt.", "r²SCAN+rVV10": -0.27, "HSE06-D3(BJ)": -0.37, "rev-vdW-DF2": -0.24, "RPBE": 0.16, "ωB97M-V": -0.3}], "agreement": {"margin": 0.03, "all methods but RPBE": {"on_each_member's_sign": {"agree": 3, "disagree": 0}, "on_each_pair's_order": {"agree": 2, "disagree": 0, "too_close_to_tell": 1}}, "all methods": {"on_each_member's_sign": {"agree": 0, "disagree": 3}, "on_each_pair's_order": {"agree": 0, "disagree": 3}}, "HSE06-D3(BJ) against r²SCAN+rVV10": {"on_each_member's_sign": {"agree": 3, "disagree": 0}, "on_each_pair's_order": {"agree": 2, "disagree": 0, "too_close_to_tell": 1}, "mean_difference": -0.0467, "mean_absolute_difference_as_percent_of_the_mean_size": 12.3, "mean_absolute_difference_in_changes_between_members_as_percent_of_their_mean_size": 40.0}, "rev-vdW-DF2 against r²SCAN+rVV10": {"on_each_member's_sign": {"agree": 3, "disagree": 0}, "on_each_pair's_order": {"agree": 2, "disagree": 0, "too_close_to_tell": 1}, "mean_difference": 0.0933, "mean_absolute_difference_as_percent_of_the_mean_size": 24.6, "mean_absolute_difference_in_changes_between_members_as_percent_of_their_mean_size": 40.0}, "ωB97M-V against r²SCAN+rVV10": {"on_each_member's_sign": {"agree": 3, "disagree": 0}, "on_each_pair's_order": {"agree": 3, "disagree": 0}, "mean_difference": -0.0233, "mean_absolute_difference_as_percent_of_the_mean_size": 6.1, "mean_absolute_difference_in_changes_between_members_as_percent_of_their_mean_size": 8.0}, "RPBE against r²SCAN+rVV10": {"on_each_member's_sign": {"agree": 0, "disagree": 3}, "on_each_pair's_order": {"agree": 0, "disagree": 3}, "mean_difference": 0.717, "mean_absolute_difference_as_percent_of_the_mean_size": 188.6, "mean_absolute_difference_in_changes_between_members_as_percent_of_their_mean_size": 216.0}}}, {"quantity": "the reaction energy, in eV", "methods_and_checks": ["A model of a step in thermal atomic layer etching. Materials and reagents are varied systematically, so this pair needn't be a known or workable etch. A star marks what is bound to the surface. Each gas is the one written molecule, though some would condense or form dimers, as those of Al and Ga do strongly. Plane-wave PAW DFT on slabs in the DFT code, with no zero-point terms. A learned potential proposed the structures, r²SCAN+rVV10 converged them, and any other method is a single point on those. This sort missed our check against the temperatures at which chlorosilanes begin to exchange Cl for F on fluoride powders, which tests only an order. Over 14 cases, the path's highest point over the free reagent in r²SCAN+rVV10 put 16 of 22 like pairs (73%) in the measured order, where the mark was 75% and chance gives 50%. No other reagent or sort of surface was tested. Si(CH₃)₄, which doesn't react, lay above SiCl₄ on 5 of the 5 fluorides that have both values, where the mark was 5 of 6. No single step's measured barrier was found. RPBE has no dispersion term, so can put a state that dispersion binds, as it does a large adsorbed molecule, far too high. The methods' agreement is therefore also counted without it. A search with twice the effort and another seed led DFT to a highest saddle or a product over 0.1 eV lower in 8 of 28 repeated cases (by up to 1.19 eV), and to another sort of outcome in 3. On bare oxides alone, it found a lower one in 4 of 7. "], "members": [{"member": "amorphous Al₂O₃ with 7.2 F per nm²", "note": "F* + Si(CH₃)₄ → CH₃* + SiF(CH₃)₃. It's on the prepared surface, which can rebuild to a lower form. The surface after is in the lowest form that was found with the ligand on that atom, and not the path's own. In that form the metal atom has moved by 2.9 Å, and the value includes that. Its own record lists a doubt.", "r²SCAN+rVV10": 0.12, "rev-vdW-DF2": -0.04, "RPBE": -0.2, "HSE06-D3(BJ)": 0.15, "ωB97M-V": -0.01}, {"member": "fluorinated α-Al₂O₃(0001), with 10.2 F per nm²", "note": "F* + Si(CH₃)₄ → CH₃* + SiF(CH₃)₃. It's on the prepared surface, which can rebuild to a lower form. Its own record lists a doubt.", "r²SCAN+rVV10": 0.04, "HSE06-D3(BJ)": 0.01, "rev-vdW-DF2": 0.03, "RPBE": 0.09, "ωB97M-V": 0.0}, {"member": "fluorinated α-Al₂O₃(0001), with 15.3 F per nm²", "note": "F* + Si(CH₃)₄ → CH₃* + SiF(CH₃)₃. The surface after is in the lowest form that was found with the ligand on that atom, and not the path's own. Its own record lists a doubt.", "r²SCAN+rVV10": 1.32, "rev-vdW-DF2": 1.27, "RPBE": 1.45, "HSE06-D3(BJ)": 1.24, "ωB97M-V": 1.27}], "agreement": {"margin": 0.03, "all methods but RPBE": {"on_each_member's_sign": {"agree": 1, "disagree": 1, "too_close_to_tell": 1}, "on_each_pair's_order": {"agree": 2, "disagree": 1}}, "all methods": {"on_each_member's_sign": {"agree": 1, "disagree": 1, "too_close_to_tell": 1}, "on_each_pair's_order": {"agree": 2, "disagree": 1}}, "rev-vdW-DF2 against r²SCAN+rVV10": {"on_each_member's_sign": {"agree": 1, "disagree": 1, "too_close_to_tell": 1}, "on_each_pair's_order": {"agree": 2, "disagree": 1}, "mean_difference": -0.0733, "mean_absolute_difference_as_percent_of_the_mean_size": 14.9, "mean_absolute_difference_in_changes_between_members_as_percent_of_their_mean_size": 11.7}, "HSE06-D3(BJ) against r²SCAN+rVV10": {"on_each_member's_sign": {"agree": 2, "disagree": 0, "too_close_to_tell": 1}, "on_each_pair's_order": {"agree": 3, "disagree": 0}, "mean_difference": -0.0267, "mean_absolute_difference_as_percent_of_the_mean_size": 9.5, "mean_absolute_difference_in_changes_between_members_as_percent_of_their_mean_size": 8.6}, "ωB97M-V against r²SCAN+rVV10": {"on_each_member's_sign": {"agree": 1, "disagree": 0, "too_close_to_tell": 2}, "on_each_pair's_order": {"agree": 2, "disagree": 0, "too_close_to_tell": 1}, "mean_difference": -0.0733, "mean_absolute_difference_as_percent_of_the_mean_size": 14.9, "mean_absolute_difference_in_changes_between_members_as_percent_of_their_mean_size": 7.0}, "RPBE against r²SCAN+rVV10": {"on_each_member's_sign": {"agree": 2, "disagree": 1}, "on_each_pair's_order": {"agree": 2, "disagree": 1}, "mean_difference": -0.0467, "mean_absolute_difference_as_percent_of_the_mean_size": 33.8, "mean_absolute_difference_in_changes_between_members_as_percent_of_their_mean_size": 35.2}}}]}